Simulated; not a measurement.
{"formula": "Ba2ZnFeO6", "space_group": "Fm-3m", "property": "Bader charges", "method": {"name": "r²SCAN+U (U = 2.5 eV on Fe), with Bader's analysis of the density", "program": "our DFT code", "known_error": "In our tests on over 100 crystals, our DFT code's and VASP's mean charges of an element differed by 0.01 e in the median, and by about 0.3 e at most, in perchlorates, where our DFT code's match a calculation with all the electrons."}, "notes": ["A Bader charge is not an oxidation state: in a salt it's usually smaller, and in an alloy it also counts how the atoms share the space.", "Our own script averages the atoms' charges, and gives any maximum of the density on a bond between two like atoms of a non-metal or metalloid to those atoms.", "Electrons between the atoms, as in an electride, count as an atom's unless the density has a maximum there.", "The remaining notes are on the crystal's structure and ground state.", "r²SCAN+U can choose the wrong magnetic order, or give one to a crystal that really has none."], "caution": "The crystal's structure or ground state is in some doubt; see the notes after the results.", "structure": {"cell": {"a": 7.969}, "sites": [["Ba", "8c", 0.25, 0.25, 0.25], ["Zn", "4a", 0, 0, 0], ["Fe", "4b", 0.5, 0.5, 0.5], ["O", "24e", 0.2637, 0, 0]], "relaxed_in": "r²SCAN+U (U = 2.5 eV on Fe)", "starting_structure": "a calculated one from the Alexandria database"}, "values": {"mean_charges_e": {"Ba": 1.59, "Zn": 1.42, "Fe": 1.96, "O": -1.1}, "mean_basin_volumes_Å3": {"Ba": 20.3, "Zn": 8.4, "Fe": 6.4, "O": 11.8}}, "ground_state": {"method": "r²SCAN+U", "program": "our DFT code", "energy_above_hull_meV_per_atom": 114, "magnetic_order": "ferromagnetic"}, "notes_on_the_results": {"notes": ["The remaining notes are on the crystal's structure and ground state.", "The Fe ions lie on a symmetry axis and, by a rough count from the net moment, may have their d level partly filled. Uniform strains that split it led to no clearly lower state, but no run started from a Jahn–Teller distortion that alternates from ion to ion. So r²SCAN+U could have missed a gap that needs such a distortion, or an order of the orbitals or charges.", "The crystal comes out as a metal with its U, which suits insulators: a U favours moments, and an order of charges or orbitals that would open a gap can be missed."]}, "run_times": {"this_property": ["Our DFT code, r²SCAN+U single point with Bader charges (10 atoms, 9×9×9 k-mesh, spin-polarised): 44 s on 4 vCPUs (Intel Xeon)."]}}